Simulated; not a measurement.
{"formula": "Cu2MgMnS4", "space_group": "I-42m", "property": "plasma frequency and Fermi velocity", "method": {"name": "r²SCAN", "program": "The DFT code and BoltzTraP2 26.3.1", "known_error": "In our tests on 28 metals, its plasma frequencies missed the measured ones by 13% in the median and were mostly too high, most of all in the magnets Fe and FeSn, at 1.7 and 2.6 times the measured."}, "notes": ["BoltzTraP2 interpolated the bands from 301 irreducible k-points. The sums over the Fermi surface are at 300 K, without spin–orbit coupling. The plasma frequency is Drude's, unscreened. All electrons are taken to have one mean free path λ, which isn't calculated. Correlations that make electrons heavier are left out.", "These are the figures of the magnetic order that is given, and can change much with that order.", "The remaining notes are on the crystal's structure and ground state.", "Without a U, r²SCAN can turn an insulating sulfide or selenide with moments into a metal, as r²SCAN did GaV₄S₈ in our tests, though most such metals had no gap in HSE06 either.", "r²SCAN can give a metal moments that are too large, or that the real one lacks, and can choose the wrong order."], "caution": "The crystal's structure or ground state is in some doubt; see the notes after the results.", "structure": {"cell": {"a": 5.401, "c": 10.584}, "sites": [["Cu", "4d", 0, 0.5, 0.25], ["Mg", "2a", 0, 0, 0], ["Mn", "2b", 0, 0, 0.5], ["S", "8i", 0.2377, 0.2377, 0.3672]], "relaxed_in": "r²SCAN", "starting_structure": "a calculated one from the Alexandria database"}, "values": {"plasma_frequency_eV": 2.01, "rms_fermi_velocity_1e5_m_per_s": 3.11, "resistivity_times_mean_free_path_1e-16_ohm_m2": 43.3, "lowest_plasma_frequency_eV": 1.89, "highest_plasma_frequency_eV": 2.24, "resistivity_times_mean_free_path_along_best_axis_1e-16_ohm_m2": 36.2, "resistivity_times_mean_free_path_along_worst_axis_1e-16_ohm_m2": 48.0, "spin_polarisation_of_current_percent": 100}, "ground_state": {"method": "r²SCAN", "program": "dft", "energy_above_hull_meV_per_atom": 58, "magnetic_order": "ferrimagnetic"}, "notes_on_the_results": {"notes": ["The plasma frequency is 1.89 eV in the ab plane and 2.24 along c, with a root mean square of 2.01.", "The resistivity times λ is 48.0 × 10⁻¹⁶ Ω m² in the ab plane and 36.2 along c, with a harmonic mean of 43.3.", "The mean plasma frequency is 2.01 eV for the majority spin and 0.00 eV for the minority spin, which add in squares. In these sums the two spins have 0.31 and 0.00 states per eV and atom. With one relaxation time, the current's spin polarisation is 100%, in favour of the majority spin.", "The remaining notes are on the crystal's structure and ground state.", "The Mn ions lie on a symmetry axis and, by a rough count from the net moment, may have their d level partly filled. Uniform strains that split it led to no clearly lower state, but no run started from a Jahn–Teller distortion that alternates from ion to ion. So r²SCAN could have missed a gap that needs such a distortion, or an order of the orbitals or charges."]}, "run_times": {"this_property": ["r²SCAN single point with band energies, 5 runs (8 atoms, 600 k-points, spin-polarised): from 13 s (bands at 50 k-points) to 38 s (bands at 320 k-points) on 16 vCPUs (AMD EPYC), summing to 2.2 min.", "BoltzTraP2, band interpolation and Boltzmann transport, 3 runs (8 atoms, 8 bands): from 4 s (301 irreducible k-points) to 5 s (153 irreducible k-points) on 4 vCPUs (AMD EPYC), summing to 14 s.", "Together these used 36 vCPU-minutes."]}}